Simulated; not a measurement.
{"formula": "HfPt6Cu", "space_group": "P4/mmm", "property": "Bader charges", "method": {"name": "r²SCAN, with Bader's analysis of the density", "program": "our DFT code", "known_error": "In our tests on over 100 crystals, our DFT code's and VASP's mean charges of an element differed by 0.01 e in the median, and by about 0.3 e at most, in perchlorates, where our DFT code's match a calculation with all the electrons."}, "notes": ["Sites are numbered by element in the order of the structure's list, and are given only where an element's atoms differ by 0.05 e or more.", "A Bader charge is not an oxidation state: in a salt it's usually smaller, and in an alloy it also counts how the atoms share the space.", "Our own script averages the atoms' charges, and gives any maximum of the density on a bond between two like atoms of a non-metal or metalloid to those atoms.", "Electrons between the atoms, as in an electride, count as an atom's unless the density has a maximum there.", "The values leave out spin–orbit coupling."], "values": {"mean_charges_e": {"Hf": 2.01, "Pt": -0.41, "Cu": 0.45}, "charges_of_unlike_sites_e": {"Pt1": -0.61, "Pt2": -0.2, "Pt3": -0.41}, "mean_basin_volumes_Å3": {"Hf": 11.1, "Pt": 16.8, "Cu": 10.3}}, "structure": {"cell": {"a": 3.951, "c": 7.818}, "sites": [["Hf", "1a", 0, 0, 0], ["Pt", "1c", 0.5, 0.5, 0], ["Pt", "1d", 0.5, 0.5, 0.5], ["Pt", "4i", 0, 0.5, 0.2557], ["Cu", "1b", 0, 0, 0.5]], "relaxed_in": "r²SCAN", "starting_structure": "a calculated one from the Alexandria database"}, "ground_state": {"method": "r²SCAN", "program": "our DFT code", "energy_above_hull_meV_per_atom": 0, "magnetic_order": "none"}, "run_times": {"this_property": ["Our DFT code, r²SCAN single point with Bader charges (8 atoms, 810 k-points): 32 s on 4 vCPUs (AMD EPYC)."]}}